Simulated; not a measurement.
{"formula": "Cr2Ni9Pd", "space_group": "P4/mmm", "property": "magnetic ground state among collinear orders", "method": {"name": "r²SCAN", "program": "dft", "known_error": "On metals of V to Ni other than oxides and halides in our tests, it told rightly whether a magnet has a net moment or is an antiferromagnet in 82 of 96, made strong magnets' net moments 14% too large on average, and gave moments to 13 of 22 that have no magnetic order. Its competing phases and elements may have used any of our builds. Put on one zero, their energies agreed within 0.13 meV per atom in nine of ten, but about one magnetic run in fifty ended in another state."}, "notes": ["The moments are spins alone, and a site's is that within a sphere whose radius is about 0.4 of its atom's shortest bond.", "A label such as Ni1 counts that element's sites, in the structure's order.", "Moments that are too large can reverse the polarisation's sign, as they do in iron.", "r²SCAN puts the magnetic metals Cr, Fe and Co too low in energy beside many of their compounds, so one that has been made can seem unstable, most of all where that element is among its competing phases.", "In our tests r²SCAN made most magnetic metals' net moments too large, a few by over half. A weak moment can be several times too large, and even a large one may not be real."], "caution": "Some of these results are doubtful; see the notes after them.", "structure": {"cell": {"a": 3.562, "c": 10.704}, "sites": [["Cr", "2g", 0, 0, 0.3352], ["Ni", "1c", 0.5, 0.5, 0], ["Ni", "2e", 0, 0.5, 0.5], ["Ni", "2h", 0.5, 0.5, 0.3362], ["Ni", "4i", 0, 0.5, 0.172], ["Pd", "1a", 0, 0, 0]], "relaxed_in": "r²SCAN", "starting_structure": "a calculated one from the Alexandria database"}, "values": {"magnetic_order": "ferrimagnetic", "kind_of_order_is_decided_in_this_method": false, "net_moment_μB_per_formula_unit": 4.39, "magnetisation_T": 0.38, "site_moments_μB": {"Cr": [2.7, -2.74], "Ni1": 0.8, "Ni2": 0.24, "Ni3": 0.41, "Ni4": 0.63, "Pd": 0.28}, "spin_polarisation_at_fermi_level_percent": -38, "list_of_orders": [{"order": "the ground state's order (spins opposed in all of the Cr–Cr pairs at 3.51 Å, all at 3.56 Å, half of the Cr–Ni1 pairs at 4.39 Å and all of the Cr–Cr pairs at 7.20 Å)", "energy_meV_per_magnetic_atom": -16.8}, {"order": "spins opposed in all of the Cr–Cr pairs at 3.51 Å, all at 3.56 Å, half of the Cr–Ni1 pairs at 4.39 Å and none of the Cr–Cr pairs at 7.20 Å", "energy_meV_per_magnetic_atom": -14.1}, {"order": "parallel spins on Cr with Ni1 and Ni4 opposed", "energy_meV_per_magnetic_atom": -4.7}, {"order": "parallel spins", "energy_meV_per_magnetic_atom": 0}]}, "ground_state": {"method": "r²SCAN", "program": "dft", "energy_above_hull_meV_per_atom": 65}, "notes_on_the_results": {"notes": ["By their coarse meshes of k-points, the list's energies can be several meV off.", "The polarisation is averaged over about 0.1 eV, and is negative since it favours the minority spin.", "The magnetic order is undecided, since the lowest states are too close to rank with confidence. One of them has a net moment of 4.1 μB per formula unit, and the values are for another. Spins are opposed in half of the Cr–Ni4 pairs at 2.49 Å and in none of the Ni4–Ni4 pairs at 2.52 Å.", "This is the lowest state found from 14 collinear starts. The list's distances and energies, per magnetic atom, are from rougher runs with fewer k-points, on the structure relaxed from parallel spins. With the two compared states relaxed and with the full k-points, this state lies 12.3 meV per magnetic atom below the state whose large Cr spins are parallel. The list leaves out further states, from +6.3 up. The atoms that count as magnetic here are all of the Cr and 5/9 of the Ni.", "In its magnetic order, a distortion shifts atoms by up to 0.04 Å, which is averaged out in the structure that is given."]}}